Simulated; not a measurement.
{"formula": "AgFeO3", "space_group": "R-3", "property": "magnetocrystalline anisotropy and orbital moments", "method": {"name": "r²SCAN with spin–orbit coupling, by second variation with a local stand-in for r²SCAN's exchange–correlation kernel in the spins' response", "program": "dft", "known_error": "On 20 ferromagnetic metals in our tests, given their measured structures and orders, it had the measured easy direction for 15 and the anisotropy constant within a factor of two for 10, but another order can reverse its sign."}, "notes": ["The finest k-mesh has 2,744 points, with 72 empty bands and a smearing of 0.1 eV.", "In the calculated order, spins are opposed in all of the Ag–Fe pairs at 2.91 Å and in none of the Fe–Fe pairs at 3.02 Å. The real crystal's pattern can be another.", "The remaining notes are on the crystal's structure and ground state.", "r²SCAN+U can choose the wrong magnetic order, or give one to a crystal that really has none."], "caution": "The crystal's structure or ground state is in some doubt; see the notes after the results.", "structure": {"cell": {"a": 5.177, "c": 14.594}, "sites": [["Ag", "6c", 0, 0, 0.1477], ["Fe", "6c", 0, 0, 0.3473], ["O", "18f", 0.0161, 0.3772, 0.9245]], "relaxed_in": "r²SCAN+U (U = 2.5 eV on Fe)", "starting_structure": "a calculated one from the Open Quantum Materials Database"}, "values": {"anisotropy_constant_MJ_per_m3": null}, "ground_state": {"method": "r²SCAN+U", "program": "dft", "energy_above_hull_meV_per_atom": 131, "magnetic_order": "ferrimagnetic"}, "notes_on_the_results": {"notes": ["None of the figures below is given as a value, since it is an oxide or a halide that comes out as a metal, which is often false and then spoils the anisotropy.", "Spin–orbit coupling is added to the collinear state by second variation. In r²SCAN the spin moments within atomic spheres are Ag −0.39, Fe 3.31, O −0.08 μB. This calculation leaves out the U, so its moments and gap differ from the ground state's. The net spin moment gives μ₀M = 0.62 T. The magnetic atoms are taken to be those of Ag and Fe.", "The spins come out lying in the plane at right angles to c. Along c they cost 0.0059 meV per magnetic atom more, so K = −0.0337 MJ/m³, to within about 0.0109 from the k-points and their smearing.", "Orbital moments within atomic spheres, in second variation, with the spins along c and then along a, and positive where parallel to the atom's spin: Ag 0.067 and 0.068; Fe 0.003 and 0.007; O −0.007 and −0.006 μB.", "The remaining notes are on the crystal's structure and ground state.", "The gap depends on the magnetic order: on the k-points of the final runs in r²SCAN+U, an order with opposed spins at +14.1 meV per Ag or Fe atom has a gap of about 0.4 eV, where the given order has none.", "The crystal comes out as a metal with its U, which suits insulators: a U favours moments, and an order of charges or orbitals that would open a gap can be missed."]}, "run_times": {"this_property": ["r²SCAN single point with force-theorem magnetic anisotropy, 2 runs (10 atoms, 7×7×7 k-mesh, spin-polarised): 26 s and 78 s (14×14×14 k-mesh for the non-self-consistent bands) on 16 vCPUs (AMD EPYC).", "pymatgen, Ewald sums of magnetic dipoles: 1 s on 4 vCPUs (Intel Xeon).", "Together these used 28 vCPU-minutes."]}}